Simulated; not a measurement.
{"formula": "Ag4ZnGa4", "space_group": "I4/mmm", "property": "orbital make-up of the electronic states", "method": {"name": "r²SCAN, with Löwdin's projections of the states", "program": "our DFT code", "known_error": "In our tests on 61 crystals, our DFT code and VASP agreed within 0.05 eV on a centre and 1 point on a share nine times in ten, but another choice of orbitals often changes a share by 10 to 60% of itself, and typically moves a centre by 0.1 eV, or by 0.3 for an early metal's d and 0.7 for a metal's p."}, "notes": ["Our DFT code projects the states on free atoms' orbitals, made orthogonal by Löwdin's method, and our own script averages over energy, so counts and shares are approximate.", "A shell's centre is the mean energy of the middle 80% of its filled states, over all its element's atoms, and its marks are the means around their 10% and 90% points. Its count includes its share of the bonds, so a formally empty shell has one too.", "In our tests against measurement (in arXiv:1505.05245 and arXiv:2007.11150), r²SCAN put the d states of Zn and Cd 1.6 to 3.2 eV too high.", "Energies are from the Fermi level, and states are counted down to −12 eV, or −17 for Zn 3d, Ga 4s and Ga 4p. A shell may have gaps between its marks, so its centre is a mean and needn't be a level. Weight in a distant band can pull a mark far out, and the centre too.", "Densities of states are of both spins, and are converged to about 5%, except beside narrow peaks and in dips. Those at the Fermi level are averaged over about 0.1 eV, so beside a steep edge they take in its tail.", "The rest of the states lies in shells that aren't named, such as most elements' outer s, or in no orbital, as between the atoms. Most metals' empty p shells aren't projected on, so their neighbours' counts and shares take in part of that weight."], "values": {"filled_shells": {"Ag 4d": {"electrons_per_atom": 9.8, "centre_eV": -5.43, "lower_mark_eV": -6.6, "upper_mark_eV": -4.2}, "Zn 3d": {"electrons_per_atom": 10.0, "centre_eV": -7.93, "lower_mark_eV": -8.1, "upper_mark_eV": -7.2}, "Ga 4s": {"electrons_per_atom": 1.3, "centre_eV": -5.98, "lower_mark_eV": -10.1, "upper_mark_eV": -1.1}, "Ga 4p": {"electrons_per_atom": 2.3, "centre_eV": -4.12, "lower_mark_eV": -8.5, "upper_mark_eV": -0.7}}, "states_at_the_fermi_level_per_eV_per_atom": 0.27, "mean_states_per_eV_per_atom_in_ranges_from_the_fermi_level": {"−1.5 to 0 eV": 0.29, "−0.3 to 0 eV": 0.26, "0 to 0.3 eV": 0.29, "0 to 1.5 eV": 0.32}, "shares_at_the_fermi_level_percent": {"Ga 4p": 46, "Ga 4s": 19, "Ag 4d": 9, "the rest": 26}, "states_at_the_fermi_level_per_eV_per_atom_of_its_element": {"Ag 4d": 0.054, "Zn 3d": 0.006, "Ga 4s": 0.11, "Ga 4p": 0.28}}, "structure": {"cell": {"a": 8.687, "c": 3.992}, "sites": [["Ag", "8h", 0.3354, 0.3354, 0], ["Zn", "2a", 0, 0, 0], ["Ga", "8i", 0.3344, 0, 0]], "relaxed_in": "r²SCAN", "starting_structure": "a calculated one from the Alexandria database"}, "ground_state": {"method": "r²SCAN", "program": "our DFT code", "energy_above_hull_meV_per_atom": 83, "magnetic_order": "none"}, "notes_on_the_results": {"notes": ["Within 1.5 eV of the Fermi level the density of states, per eV and atom and averaged over about 0.1 eV, is highest (0.38) at +1.45 eV. Within 1.5 eV of the Fermi level it is lowest (0.26) at −0.10 eV."]}, "run_times": {"this_property": ["Our DFT code, r²SCAN single point with density of states (9 atoms, 10×10×10 k-mesh, 18×18×18 k-mesh for the density of states): 30 s on 16 vCPUs (AMD EPYC)."]}}